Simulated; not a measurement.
{"material": "amorphous Si₀.₉Al₀.₁O₁.₉₅ on GaN", "family": "amorphous insulators on GaN and silicon carbide", "design": {"channel": "GaN", "host": "Si", "guest": "Al", "share": 0.1, "nitrogen": 0}, "what": "one periodic stack of amorphous Si₀.₉Al₀.₁O₁.₉₅ and GaN(0001), with two interfaces", "formula": "Al4Ga120H18N120O89Si37", "method": "Quenched from the melt with the learned potential PET-MAD, and partly relaxed in r²SCAN with the channel's inner planes held. The barriers use this stack's line-up, HSE06 edges for the channel, and dielectric-dependent PBE0 edges for the vibrating glass. The channel is two mirrored halves, whose backs are capped with hydrogen and face each other across a gap.", "check_against_measurements": {"summary": "Barriers for holes were compared with 18 photoemission values from three groups, mostly of simple oxides on GaN. A change of insulator within one group's values was 0.63 eV off, against 1.03 eV for predicting no change, but among the metal oxides alone it was hardly better than predicting no change. Barriers for electrons failed the same check (1.6 eV off, no better than no change), and oxynitrides, the interface's own dipole and the other properties are unchecked.", "properties": {"barrier for holes": {"bar": "missed, with an error in a change of 0.63 eV, where 0.5 was allowed and predicting no change gives 1.03", "least_change_taken_as_resolved": "0.65 eV"}}, "failed": {"barrier for electrons": "an error in a change of 1.63 eV, against a bar of 0.50 and 1.60 for predicting no change"}}, "caveats": ["The hybrid's gaps of these glasses can miss those of real films by about 2 eV either way. Silica's is 9.9 eV against a measured 8.9 (Afanas'ev and Stesmans, 2000), and MgO's barriers on GaN are 2.3 eV for holes and 0.1 for electrons, against a measured 1.2 and 2.8 (Supardan and colleagues, 2019)."], "caution": "Some of these results are doubtful; see the notes after them.", "against_photoemission": "This very pair wasn't compared. In the check's SiO₂ on GaN, the barrier for holes is within 0.1 eV of the median of 2 series of measurements (whose values span 1.2 eV). This design may miss by another amount.", "quench_ps": 13.8, "barriers_ev": {"electrons": 3.959, "holes": 2.207}, "r2scan_gap_at_one_k_point_ev": 2.402, "largest_force_left_ev_angstrom": 0.129, "structure_from_learned_potential": {"lattice_angstrom": [[9.567, 5.524, 0.0], [-9.567, 5.524, 0.0], [0.0, 0.0, 48.139]], "sites_fractional": [["Ga", 0.0044, 0.5052, 0.581], ["Ga", 0.1638, 0.8329, 0.5788], ["Ga", 0.0001, 0.9989, 0.5851], ["Ga", 0.1654, 0.3319, 0.5844], ["Ga", 0.3315, 0.6655, 0.5817], ["Ga", 0.343, 0.1672, 0.5842], ["Ga", 0.4933, 0.4981, 0.5825], ["Ga", 0.6724, 0.8331, 0.5811], ["Ga", 0.4964, 0.0029, 0.581], ["Ga", 0.6683, 0.3419, 0.5824], ["Ga", 0.8334, 0.6659, 0.5807], ["Ga", 0.8343, 0.1707, 0.5856], ["N", 0.1693, 0.6667, 0.5673], ["N", 0.3332, 0.9996, 0.568], ["N", 0.1713, 0.1644, 0.5719], ["N", 0.3269, 0.4995, 0.5687], ["N", 0.5017, 0.8357, 0.5711], ["N", 0.4995, 0.3364, 0.5687], ["N", 0.6617, 0.6625, 0.5683], ["N", 0.835, 0.0065, 0.5706], ["N", 0.6662, 0.1682, 0.5715], ["N", 0.8374, 0.5015, 0.5686], ["N", 0.9988, 0.8361, 0.568], ["N", 0.9953, 0.3328, 0.5698], ["Ga", 0.1669, 0.666, 0.5277], ["Ga", 0.3334, 0.0008, 0.528], ["Ga", 0.1675, 0.166, 0.5303], ["Ga", 0.332, 0.4992, 0.5287], ["Ga", 0.5, 0.8333, 0.5289], ["Ga", 0.4993, 0.3337, 0.5288], ["Ga", 0.6654, 0.665, 0.5284], ["Ga", 0.8347, 0.0021, 0.5295], ["Ga", 0.6679, 0.1675, 0.5295], ["Ga", 0.8341, 0.5002, 0.5284], ["Ga", 0.9994, 0.8344, 0.5283], ["Ga", 0.9994, 0.3329, 0.5293], ["N", 0.0, 0.5, 0.5156], ["N", 0.1667, 0.8333, 0.5156], ["N", 0.0, 0.0, 0.5156], ["N", 0.1667, 0.3333, 0.5156], ["N", 0.3333, 0.6667, 0.5156], ["N", 0.3333, 0.1667, 0.5156], ["N", 0.5, 0.5, 0.5156], ["N", 0.6667, 0.8333, 0.5156], ["N", 0.5, 0.0, 0.5156], ["N", 0.6667, 0.3333, 0.5156], ["N", 0.8333, 0.6667, 0.5156], ["N", 0.8333, 0.1667, 0.5156], ["Ga", 0.0, 0.5, 0.4749], ["Ga", 0.1667, 0.8333, 0.4749], ["Ga", 0.0, 0.0, 0.4749], ["Ga", 0.1667, 0.3333, 0.4749], ["Ga", 0.3333, 0.6667, 0.4749], ["Ga", 0.3333, 0.1667, 0.4749], ["Ga", 0.5, 0.5, 0.4749], ["Ga", 0.6667, 0.8333, 0.4749], ["Ga", 0.5, 0.0, 0.4749], ["Ga", 0.6667, 0.3333, 0.4749], ["Ga", 0.8333, 0.6667, 0.4749], ["Ga", 0.8333, 0.1667, 0.4749], ["N", 0.1667, 0.6667, 0.4616], ["N", 0.3333, 1.0, 0.4616], ["N", 0.1667, 0.1667, 0.4616], ["N", 0.3333, 0.5, 0.4616], ["N", 0.5, 0.8333, 0.4616], ["N", 0.5, 0.3333, 0.4616], ["N", 0.6667, 0.6667, 0.4616], ["N", 0.8333, 1.0, 0.4616], ["N", 0.6667, 0.1667, 0.4616], ["N", 0.8333, 0.5, 0.4616], ["N", 0.0, 0.8333, 0.4616], ["N", 1.0, 0.3333, 0.4616], ["Ga", 0.1667, 0.6667, 0.421], ["Ga", 0.3333, 1.0, 0.421], ["Ga", 0.1667, 0.1667, 0.421], ["Ga", 0.3333, 0.5, 0.421], ["Ga", 0.5, 0.8333, 0.421], ["Ga", 0.5, 0.3333, 0.421], ["Ga", 0.6667, 0.6667, 0.421], ["Ga", 0.8333, 1.0, 0.421], ["Ga", 0.6667, 0.1667, 0.421], ["Ga", 0.8333, 0.5, 0.421], ["Ga", 0.0, 0.8333, 0.421], ["Ga", 1.0, 0.3333, 0.421], ["N", 0.0, 0.5, 0.4077], ["N", 0.1667, 0.8333, 0.4077], ["N", 0.0, 0.0, 0.4077], ["N", 0.1667, 0.3333, 0.4077], ["N", 0.3333, 0.6667, 0.4077], ["N", 0.3333, 0.1667, 0.4077], ["N", 0.5, 0.5, 0.4077], ["N", 0.6667, 0.8333, 0.4077], ["N", 0.5, 0.0, 0.4077], ["N", 0.6667, 0.3333, 0.4077], ["N", 0.8333, 0.6667, 0.4077], ["N", 0.8333, 0.1667, 0.4077], ["Ga", 0.0, 0.5, 0.367], ["Ga", 0.1667, 0.8333, 0.367], ["Ga", 0.0, 0.0, 0.367], ["Ga", 0.1667, 0.3333, 0.367], ["Ga", 0.3333, 0.6667, 0.367], ["Ga", 0.3333, 0.1667, 0.367], ["Ga", 0.5, 0.5, 0.367], ["Ga", 0.6667, 0.8333, 0.367], ["Ga", 0.5, 0.0, 0.367], ["Ga", 0.6667, 0.3333, 0.367], ["Ga", 0.8333, 0.6667, 0.367], ["Ga", 0.8333, 0.1667, 0.367], ["N", 0.1667, 0.6667, 0.3537], ["N", 0.3333, 1.0, 0.3537], ["N", 0.1667, 0.1667, 0.3537], ["N", 0.3333, 0.5, 0.3537], ["N", 0.5, 0.8333, 0.3537], ["N", 0.5, 0.3333, 0.3537], ["N", 0.6667, 0.6667, 0.3537], ["N", 0.8333, 1.0, 0.3537], ["N", 0.6667, 0.1667, 0.3537], ["N", 0.8333, 0.5, 0.3537], ["N", 0.0, 0.8333, 0.3537], ["N", 1.0, 0.3333, 0.3537], ["H", 0.3333, 1.0, 0.3326], ["H", 0.1667, 0.1667, 0.3326], ["H", 0.3333, 0.5, 0.3326], ["H", 0.5, 0.8333, 0.3326], ["H", 0.6667, 0.6667, 0.3326], ["H", 0.6667, 0.1667, 0.3326], ["H", 0.8333, 0.5, 0.3326], ["H", 0.0, 0.8333, 0.3326], ["H", 1.0, 0.3333, 0.3326], ["Ga", 0.0066, 0.5047, 0.0008], ["Ga", 0.1688, 0.8344, 0.9955], ["Ga", 0.9981, 0.001, 0.0018], ["Ga", 0.17, 0.3361, 0.0004], ["Ga", 0.341, 0.6708, 0.997], ["Ga", 0.333, 0.1633, 0.0021], ["Ga", 0.5015, 0.505, 0.0001], ["Ga", 0.6717, 0.8347, 0.0002], ["Ga", 0.5048, 0.0019, 0.0012], ["Ga", 0.6731, 0.331, 0.0024], ["Ga", 0.8309, 0.6606, 0.0008], ["Ga", 0.8318, 0.1697, 0.0024], ["N", 0.1752, 0.674, 0.0116], ["N", 0.3308, 0.9975, 0.0128], ["N", 0.1687, 0.1662, 0.0136], ["N", 0.335, 0.5029, 0.013], ["N", 0.5047, 0.8343, 0.0129], ["N", 0.5008, 0.3329, 0.0114], ["N", 0.6704, 0.6681, 0.0141], ["N", 0.8359, 0.0019, 0.0153], ["N", 0.6657, 0.1646, 0.0162], ["N", 0.8386, 0.5028, 0.0154], ["N", 0.0001, 0.8318, 0.0108], ["N", 0.0039, 0.3365, 0.0133], ["Ga", 0.169, 0.6687, 0.0527], ["Ga", 0.3324, 0.9985, 0.0537], ["Ga", 0.1667, 0.1668, 0.0544], ["Ga", 0.3336, 0.5015, 0.0535], ["Ga", 0.5005, 0.8329, 0.0534], ["Ga", 0.5005, 0.3339, 0.0537], ["Ga", 0.6678, 0.6676, 0.0542], ["Ga", 0.833, 0.9997, 0.0547], ["Ga", 0.6664, 0.1659, 0.0553], ["Ga", 0.8347, 0.5008, 0.0548], ["Ga", 0.0006, 0.8326, 0.053], ["Ga", 0.0004, 0.334, 0.054], ["N", 0.0, 0.5, 0.0672], ["N", 0.1667, 0.8333, 0.0672], ["N", 0.0, 0.0, 0.0672], ["N", 0.1667, 0.3333, 0.0672], ["N", 0.3333, 0.6667, 0.0672], ["N", 0.3333, 0.1667, 0.0672], ["N", 0.5, 0.5, 0.0672], ["N", 0.6667, 0.8333, 0.0672], ["N", 0.5, 0.0, 0.0672], ["N", 0.6667, 0.3333, 0.0672], ["N", 0.8333, 0.6667, 0.0672], ["N", 0.8333, 0.1667, 0.0672], ["Ga", 0.0, 0.5, 0.1079], ["Ga", 0.1667, 0.8333, 0.1079], ["Ga", 0.0, 0.0, 0.1079], ["Ga", 0.1667, 0.3333, 0.1079], ["Ga", 0.3333, 0.6667, 0.1079], ["Ga", 0.3333, 0.1667, 0.1079], ["Ga", 0.5, 0.5, 0.1079], ["Ga", 0.6667, 0.8333, 0.1079], ["Ga", 0.5, 0.0, 0.1079], ["Ga", 0.6667, 0.3333, 0.1079], ["Ga", 0.8333, 0.6667, 0.1079], ["Ga", 0.8333, 0.1667, 0.1079], ["N", 0.1667, 0.6667, 0.1212], ["N", 0.3333, 1.0, 0.1212], ["N", 0.1667, 0.1667, 0.1212], ["N", 0.3333, 0.5, 0.1212], ["N", 0.5, 0.8333, 0.1212], ["N", 0.5, 0.3333, 0.1212], ["N", 0.6667, 0.6667, 0.1212], ["N", 0.8333, 1.0, 0.1212], ["N", 0.6667, 0.1667, 0.1212], ["N", 0.8333, 0.5, 0.1212], ["N", 0.0, 0.8333, 0.1212], ["N", 1.0, 0.3333, 0.1212], ["Ga", 0.1667, 0.6667, 0.1619], ["Ga", 0.3333, 1.0, 0.1619], ["Ga", 0.1667, 0.1667, 0.1619], ["Ga", 0.3333, 0.5, 0.1619], ["Ga", 0.5, 0.8333, 0.1619], ["Ga", 0.5, 0.3333, 0.1619], ["Ga", 0.6667, 0.6667, 0.1619], ["Ga", 0.8333, 1.0, 0.1619], ["Ga", 0.6667, 0.1667, 0.1619], ["Ga", 0.8333, 0.5, 0.1619], ["Ga", 0.0, 0.8333, 0.1619], ["Ga", 1.0, 0.3333, 0.1619], ["N", 0.0, 0.5, 0.1752], ["N", 0.1667, 0.8333, 0.1752], ["N", 0.0, 0.0, 0.1752], ["N", 0.1667, 0.3333, 0.1752], ["N", 0.3333, 0.6667, 0.1752], ["N", 0.3333, 0.1667, 0.1752], ["N", 0.5, 0.5, 0.1752], ["N", 0.6667, 0.8333, 0.1752], ["N", 0.5, 0.0, 0.1752], ["N", 0.6667, 0.3333, 0.1752], ["N", 0.8333, 0.6667, 0.1752], ["N", 0.8333, 0.1667, 0.1752], ["Ga", 0.0, 0.5, 0.2158], ["Ga", 0.1667, 0.8333, 0.2158], ["Ga", 0.0, 0.0, 0.2158], ["Ga", 0.1667, 0.3333, 0.2158], ["Ga", 0.3333, 0.6667, 0.2158], ["Ga", 0.3333, 0.1667, 0.2158], ["Ga", 0.5, 0.5, 0.2158], ["Ga", 0.6667, 0.8333, 0.2158], ["Ga", 0.5, 0.0, 0.2158], ["Ga", 0.6667, 0.3333, 0.2158], ["Ga", 0.8333, 0.6667, 0.2158], ["Ga", 0.8333, 0.1667, 0.2158], ["N", 0.1667, 0.6667, 0.2291], ["N", 0.3333, 1.0, 0.2291], ["N", 0.1667, 0.1667, 0.2291], ["N", 0.3333, 0.5, 0.2291], ["N", 0.5, 0.8333, 0.2291], ["N", 0.5, 0.3333, 0.2291], ["N", 0.6667, 0.6667, 0.2291], ["N", 0.8333, 1.0, 0.2291], ["N", 0.6667, 0.1667, 0.2291], ["N", 0.8333, 0.5, 0.2291], ["N", 0.0, 0.8333, 0.2291], ["N", 1.0, 0.3333, 0.2291], ["H", 0.3333, 1.0, 0.2503], ["H", 0.1667, 0.1667, 0.2503], ["H", 0.3333, 0.5, 0.2503], ["H", 0.5, 0.8333, 0.2503], ["H", 0.6667, 0.6667, 0.2503], ["H", 0.6667, 0.1667, 0.2503], ["H", 0.8333, 0.5, 0.2503], ["H", 0.0, 0.8333, 0.2503], ["H", 1.0, 0.3333, 0.2503], ["O", 0.2717, 0.0372, 0.8547], ["Si", 0.6894, 0.097, 0.6496], ["Si", 0.5413, 0.2626, 0.6377], ["O", 0.6727, 0.7943, 0.6192], ["Si", 0.2327, 0.752, 0.694], ["Si", 0.8514, 0.4712, 0.9524], ["O", 0.6082, 0.1834, 0.6562], ["O", 0.2409, 0.0749, 0.8037], ["O", 0.6794, 0.427, 0.8423], ["Al", 0.1039, 0.4913, 0.8976], ["Si", 0.0429, 0.9809, 0.7251], ["O", 0.0786, 0.6318, 0.8163], ["O", 0.2458, 0.1138, 0.952], ["O", 0.8317, 0.6741, 0.6177], ["O", 0.7506, 0.2584, 0.7515], ["O", 0.094, 0.5239, 0.8636], ["O", 0.18, 0.0243, 0.7057], ["O", 0.6703, 0.3742, 0.6191], ["O", 0.5599, 0.544, 0.8715], ["Si", 0.6439, 0.5452, 0.9441], ["Si", 0.1408, 0.176, 0.9474], ["O", 0.9925, 0.3192, 0.9046], ["Si", 0.1385, 0.6562, 0.7849], ["Si", 0.1804, 0.6904, 0.6315], ["O", 0.4963, 0.0351, 0.9653], ["O", 0.9576, 0.8116, 0.7302], ["O", 0.0577, 0.42, 0.6695], ["O", 0.1242, 0.9351, 0.9053], ["Si", 0.8044, 0.1484, 0.755], ["O", 0.4961, 0.5617, 0.7609], ["Si", 0.7071, 0.9209, 0.8031], ["O", 0.0801, 0.5124, 0.767], ["O", 0.107, 0.0595, 0.7552], ["O", 0.7273, 0.8179, 0.8765], ["Si", 0.4057, 0.7536, 0.8137], ["O", 0.3082, 0.7421, 0.7871], ["Si", 0.7455, 0.3995, 0.7555], ["O", 0.4859, 0.6627, 0.9086], ["O", 0.8162, 0.1378, 0.9657], ["O", 0.7042, 0.6454, 0.9173], ["Si", 0.8267, 0.8021, 0.6321], ["O", 0.335, 0.6922, 0.6233], ["O", 0.1441, 0.4199, 0.7187], ["O", 0.5728, 0.3131, 0.887], ["Al", 0.5185, 0.7668, 0.6377], ["O", 0.6834, 0.7757, 0.7888], ["O", 0.3653, 0.2759, 0.7715], ["Si", 0.7747, 0.9794, 0.7035], ["O", 0.5027, 0.214, 0.8132], ["O", 0.6041, 0.3769, 0.7417], ["O", 0.0829, 0.7454, 0.768], ["O", 0.3316, 0.0451, 0.7493], ["O", 0.9718, 0.2423, 0.7544], ["O", 0.4569, 0.2018, 0.7038], ["O", 0.3676, 0.0215, 0.9195], ["Si", 0.0001, 0.696, 0.7386], ["Si", 0.5199, 0.3673, 0.7135], ["O", 0.9923, 0.0435, 0.9621], ["Si", 0.3942, 0.7117, 0.9273], ["O", 0.4375, 0.6256, 0.8115], ["O", 0.3209, 0.7431, 0.8417], ["O", 0.4918, 0.8807, 0.9222], ["O", 0.9481, 0.9528, 0.6213], ["Al", 0.6643, 0.6782, 0.6853], ["Si", 0.9662, 0.1643, 0.9019], ["O", 0.1699, 0.7304, 0.6629], ["O", 0.0078, 0.5324, 0.9627], ["O", 0.2909, 0.419, 0.6709], ["Si", 0.5526, 0.6173, 0.7919], ["O", 0.6669, 0.8149, 0.7034], ["O", 0.9899, 0.9075, 0.8588], ["O", 0.2324, 0.401, 0.7666], ["O", 0.055, 0.5296, 0.6203], ["Si", 0.1317, 0.9185, 0.8712], ["O", 0.7608, 0.0605, 0.6754], ["Si", 0.3336, 0.0496, 0.7149], ["O", 0.1043, 0.6922, 0.7155], ["Si", 0.2586, 0.1089, 0.7702], ["Si", 0.828, 0.013, 0.9523], ["O", 0.4195, 0.4756, 0.6177], ["Si", 0.5495, 0.3989, 0.8626], ["Si", 0.1977, 0.4737, 0.6876], ["O", 0.8258, 0.2018, 0.6273], ["O", 0.3756, 0.6851, 0.9602], ["Si", 0.1519, 0.6663, 0.8469], ["O", 0.4194, 0.1464, 0.6172], ["O", 0.8183, 0.439, 0.9192], ["O", 0.8101, 0.7771, 0.6645], ["O", 0.7433, 0.3323, 0.9685], ["O", 0.7672, 0.0538, 0.7827], ["O", 0.7344, 0.0452, 0.7292], ["O", 0.1876, 0.3188, 0.9631], ["Si", 0.1029, 0.3962, 0.751], ["O", 0.11, 0.1769, 0.915], ["O", 0.7232, 0.8588, 0.9633], ["Si", 0.424, 0.4596, 0.6509], ["O", 0.5764, 0.3799, 0.9367], ["O", 0.5221, 0.6323, 0.6598], ["O", 0.8681, 0.5403, 0.7413], ["O", 0.8126, 0.9503, 0.8284], ["O", 0.8393, 0.0387, 0.9195], ["O", 0.6182, 0.5095, 0.6964], ["Si", 0.6232, 0.3823, 0.811], ["Si", 0.62, 0.675, 0.8929], ["O", 0.7963, 0.5891, 0.9615], ["O", 0.239, 0.628, 0.9139], ["O", 0.9299, 0.0984, 0.8712], ["O", 0.1088, 0.3004, 0.6196], ["O", 0.1768, 0.813, 0.6152], ["O", 0.3966, 0.2992, 0.8477], ["O", 0.3805, 0.3753, 0.7225], ["O", 0.9377, 0.0202, 0.7094], ["O", 0.5555, 0.8958, 0.8134], ["O", 0.744, 0.4135, 0.789], ["O", 0.4758, 0.3452, 0.6552], ["Al", 0.0088, 0.3538, 0.6367], ["O", 0.2958, 0.646, 0.6921], ["Si", 0.5036, 0.0242, 0.9325], ["Si", 0.3699, 0.4049, 0.755], ["Si", 0.6495, 0.3184, 0.9154], ["O", 0.1629, 0.8517, 0.9574], ["O", 0.5721, 0.9489, 0.6356], ["O", 0.3429, 0.916, 0.7016], ["Si", 0.219, 0.9694, 0.9336], ["Si", 0.3505, 0.1534, 0.8299], ["O", 0.1207, 0.7703, 0.8651], ["Si", 0.8619, 0.9394, 0.8593], ["O", 0.575, 0.496, 0.8044], ["O", 0.5353, 0.5548, 0.9639], ["O", 0.6332, 0.1665, 0.9199]]}, "structure_after_r2scan": {"lattice_angstrom": [[9.567, 5.524, 0.0], [-9.567, 5.524, 0.0], [0.0, 0.0, 48.139]], "sites_fractional": [["Ga", 0.0053, 0.5044, 0.5814], ["Ga", 0.1642, 0.8322, 0.5795], ["Ga", 0.999, 0.9969, 0.5857], ["Ga", 0.1654, 0.3305, 0.5848], ["Ga", 0.3319, 0.665, 0.5823], ["Ga", 0.3431, 0.166, 0.5845], ["Ga", 0.4932, 0.4973, 0.5832], ["Ga", 0.6721, 0.8317, 0.5818], ["Ga", 0.4968, 0.002, 0.5817], ["Ga", 0.668, 0.341, 0.5828], ["Ga", 0.8333, 0.6648, 0.5814], ["Ga", 0.8338, 0.1697, 0.5858], ["N", 0.1702, 0.6663, 0.5677], ["N", 0.3337, 0.9985, 0.5683], ["N", 0.1704, 0.1625, 0.5722], ["N", 0.3272, 0.4989, 0.5691], ["N", 0.502, 0.8348, 0.5713], ["N", 0.4994, 0.3358, 0.569], ["N", 0.6618, 0.6616, 0.5687], ["N", 0.8343, 0.0049, 0.5709], ["N", 0.6659, 0.1675, 0.5715], ["N", 0.8379, 0.5009, 0.569], ["N", 0.9989, 0.8348, 0.5684], ["N", 0.9956, 0.3319, 0.5699], ["Ga", 0.167, 0.666, 0.528], ["Ga", 0.3334, 0.0008, 0.5283], ["Ga", 0.1675, 0.1658, 0.5306], ["Ga", 0.332, 0.4992, 0.529], ["Ga", 0.5, 0.8332, 0.5291], ["Ga", 0.4993, 0.3338, 0.5291], ["Ga", 0.6654, 0.6649, 0.5287], ["Ga", 0.8347, 0.002, 0.5298], ["Ga", 0.6679, 0.1675, 0.5296], ["Ga", 0.8342, 0.5003, 0.5288], ["Ga", 0.9994, 0.8343, 0.5287], ["Ga", 0.9993, 0.3328, 0.5295], ["N", 0.0, 0.5, 0.5156], ["N", 0.1667, 0.8333, 0.5156], ["N", 0.0, 0.0, 0.5156], ["N", 0.1667, 0.3333, 0.5156], ["N", 0.3333, 0.6667, 0.5156], ["N", 0.3333, 0.1667, 0.5156], ["N", 0.5, 0.5, 0.5156], ["N", 0.6667, 0.8333, 0.5156], ["N", 0.5, 0.0, 0.5156], ["N", 0.6667, 0.3333, 0.5156], ["N", 0.8333, 0.6667, 0.5156], ["N", 0.8333, 0.1667, 0.5156], ["Ga", 0.0, 0.5, 0.4749], ["Ga", 0.1667, 0.8333, 0.4749], ["Ga", 0.0, 0.0, 0.4749], ["Ga", 0.1667, 0.3333, 0.4749], ["Ga", 0.3333, 0.6667, 0.4749], ["Ga", 0.3333, 0.1667, 0.4749], ["Ga", 0.5, 0.5, 0.4749], ["Ga", 0.6667, 0.8333, 0.4749], ["Ga", 0.5, 0.0, 0.4749], ["Ga", 0.6667, 0.3333, 0.4749], ["Ga", 0.8333, 0.6667, 0.4749], ["Ga", 0.8333, 0.1667, 0.4749], ["N", 0.1667, 0.6667, 0.4616], ["N", 0.3333, 1.0, 0.4616], ["N", 0.1667, 0.1667, 0.4616], ["N", 0.3333, 0.5, 0.4616], ["N", 0.5, 0.8333, 0.4616], ["N", 0.5, 0.3333, 0.4616], ["N", 0.6667, 0.6667, 0.4616], ["N", 0.8333, 1.0, 0.4616], ["N", 0.6667, 0.1667, 0.4616], ["N", 0.8333, 0.5, 0.4616], ["N", 0.0, 0.8333, 0.4616], ["N", 1.0, 0.3333, 0.4616], ["Ga", 0.1667, 0.6667, 0.421], ["Ga", 0.3333, 1.0, 0.421], ["Ga", 0.1667, 0.1667, 0.421], ["Ga", 0.3333, 0.5, 0.421], ["Ga", 0.5, 0.8333, 0.421], ["Ga", 0.5, 0.3333, 0.421], ["Ga", 0.6667, 0.6667, 0.421], ["Ga", 0.8333, 1.0, 0.421], ["Ga", 0.6667, 0.1667, 0.421], ["Ga", 0.8333, 0.5, 0.421], ["Ga", 0.0, 0.8333, 0.421], ["Ga", 1.0, 0.3333, 0.421], ["N", 0.0, 0.5, 0.4077], ["N", 0.1667, 0.8333, 0.4077], ["N", 0.0, 0.0, 0.4077], ["N", 0.1667, 0.3333, 0.4077], ["N", 0.3333, 0.6667, 0.4077], ["N", 0.3333, 0.1667, 0.4077], ["N", 0.5, 0.5, 0.4077], ["N", 0.6667, 0.8333, 0.4077], ["N", 0.5, 0.0, 0.4077], ["N", 0.6667, 0.3333, 0.4077], ["N", 0.8333, 0.6667, 0.4077], ["N", 0.8333, 0.1667, 0.4077], ["Ga", 0.0, 0.5, 0.367], ["Ga", 0.1667, 0.8333, 0.367], ["Ga", 0.0, 0.0, 0.367], ["Ga", 0.1667, 0.3333, 0.367], ["Ga", 0.3333, 0.6667, 0.367], ["Ga", 0.3333, 0.1667, 0.367], ["Ga", 0.5, 0.5, 0.367], ["Ga", 0.6667, 0.8333, 0.367], ["Ga", 0.5, 0.0, 0.367], ["Ga", 0.6667, 0.3333, 0.367], ["Ga", 0.8333, 0.6667, 0.367], ["Ga", 0.8333, 0.1667, 0.367], ["N", 0.1667, 0.6667, 0.3537], ["N", 0.3333, 1.0, 0.3537], ["N", 0.1667, 0.1667, 0.3537], ["N", 0.3333, 0.5, 0.3537], ["N", 0.5, 0.8333, 0.3537], ["N", 0.5, 0.3333, 0.3537], ["N", 0.6667, 0.6667, 0.3537], ["N", 0.8333, 1.0, 0.3537], ["N", 0.6667, 0.1667, 0.3537], ["N", 0.8333, 0.5, 0.3537], ["N", 0.0, 0.8333, 0.3537], ["N", 1.0, 0.3333, 0.3537], ["H", 0.3333, 1.0, 0.3326], ["H", 0.1667, 0.1667, 0.3326], ["H", 0.3333, 0.5, 0.3326], ["H", 0.5, 0.8333, 0.3326], ["H", 0.6667, 0.6667, 0.3326], ["H", 0.6667, 0.1667, 0.3326], ["H", 0.8333, 0.5, 0.3326], ["H", 0.0, 0.8333, 0.3326], ["H", 1.0, 0.3333, 0.3326], ["Ga", 0.0046, 0.5041, 1.0], ["Ga", 0.167, 0.8338, 0.9953], ["Ga", 0.9964, 0.0005, 0.0015], ["Ga", 0.1683, 0.335, 0.0], ["Ga", 0.3389, 0.67, 0.9968], ["Ga", 0.332, 0.1626, 0.0013], ["Ga", 0.4997, 0.5037, 1.0], ["Ga", 0.6695, 0.8337, 0.0], ["Ga", 0.5022, 0.0011, 0.0007], ["Ga", 0.6718, 0.3299, 0.0019], ["Ga", 0.8285, 0.6593, 0.0004], ["Ga", 0.8298, 0.1685, 0.0021], ["N", 0.173, 0.6729, 0.0114], ["N", 0.329, 0.997, 0.0127], ["N", 0.1678, 0.1652, 0.0133], ["N", 0.3333, 0.5019, 0.0128], ["N", 0.5027, 0.834, 0.0127], ["N", 0.4999, 0.3321, 0.0114], ["N", 0.6688, 0.6673, 0.014], ["N", 0.8344, 0.001, 0.0151], ["N", 0.6639, 0.1635, 0.0158], ["N", 0.8372, 0.5022, 0.015], ["N", 0.998, 0.831, 0.0107], ["N", 0.0023, 0.3361, 0.0129], ["Ga", 0.1688, 0.6686, 0.0525], ["Ga", 0.3323, 0.9985, 0.0535], ["Ga", 0.1666, 0.1668, 0.0542], ["Ga", 0.3335, 0.5014, 0.0533], ["Ga", 0.5004, 0.833, 0.0532], ["Ga", 0.5004, 0.3338, 0.0536], ["Ga", 0.6677, 0.6676, 0.054], ["Ga", 0.8329, 0.9997, 0.0546], ["Ga", 0.6662, 0.1657, 0.055], ["Ga", 0.8346, 0.5009, 0.0545], ["Ga", 0.0003, 0.8324, 0.0529], ["Ga", 0.0004, 0.3341, 0.0536], ["N", 0.0, 0.5, 0.0672], ["N", 0.1667, 0.8333, 0.0672], ["N", 0.0, 0.0, 0.0672], ["N", 0.1667, 0.3333, 0.0672], ["N", 0.3333, 0.6667, 0.0672], ["N", 0.3333, 0.1667, 0.0672], ["N", 0.5, 0.5, 0.0672], ["N", 0.6667, 0.8333, 0.0672], ["N", 0.5, 0.0, 0.0672], ["N", 0.6667, 0.3333, 0.0672], ["N", 0.8333, 0.6667, 0.0672], ["N", 0.8333, 0.1667, 0.0672], ["Ga", 0.0, 0.5, 0.1079], ["Ga", 0.1667, 0.8333, 0.1079], ["Ga", 0.0, 0.0, 0.1079], ["Ga", 0.1667, 0.3333, 0.1079], ["Ga", 0.3333, 0.6667, 0.1079], ["Ga", 0.3333, 0.1667, 0.1079], ["Ga", 0.5, 0.5, 0.1079], ["Ga", 0.6667, 0.8333, 0.1079], ["Ga", 0.5, 0.0, 0.1079], ["Ga", 0.6667, 0.3333, 0.1079], ["Ga", 0.8333, 0.6667, 0.1079], ["Ga", 0.8333, 0.1667, 0.1079], ["N", 0.1667, 0.6667, 0.1212], ["N", 0.3333, 1.0, 0.1212], ["N", 0.1667, 0.1667, 0.1212], ["N", 0.3333, 0.5, 0.1212], ["N", 0.5, 0.8333, 0.1212], ["N", 0.5, 0.3333, 0.1212], ["N", 0.6667, 0.6667, 0.1212], ["N", 0.8333, 1.0, 0.1212], ["N", 0.6667, 0.1667, 0.1212], ["N", 0.8333, 0.5, 0.1212], ["N", 0.0, 0.8333, 0.1212], ["N", 1.0, 0.3333, 0.1212], ["Ga", 0.1667, 0.6667, 0.1619], ["Ga", 0.3333, 1.0, 0.1619], ["Ga", 0.1667, 0.1667, 0.1619], ["Ga", 0.3333, 0.5, 0.1619], ["Ga", 0.5, 0.8333, 0.1619], ["Ga", 0.5, 0.3333, 0.1619], ["Ga", 0.6667, 0.6667, 0.1619], ["Ga", 0.8333, 1.0, 0.1619], ["Ga", 0.6667, 0.1667, 0.1619], ["Ga", 0.8333, 0.5, 0.1619], ["Ga", 0.0, 0.8333, 0.1619], ["Ga", 1.0, 0.3333, 0.1619], ["N", 0.0, 0.5, 0.1752], ["N", 0.1667, 0.8333, 0.1752], ["N", 0.0, 0.0, 0.1752], ["N", 0.1667, 0.3333, 0.1752], ["N", 0.3333, 0.6667, 0.1752], ["N", 0.3333, 0.1667, 0.1752], ["N", 0.5, 0.5, 0.1752], ["N", 0.6667, 0.8333, 0.1752], ["N", 0.5, 0.0, 0.1752], ["N", 0.6667, 0.3333, 0.1752], ["N", 0.8333, 0.6667, 0.1752], ["N", 0.8333, 0.1667, 0.1752], ["Ga", 0.0, 0.5, 0.2158], ["Ga", 0.1667, 0.8333, 0.2158], ["Ga", 0.0, 0.0, 0.2158], ["Ga", 0.1667, 0.3333, 0.2158], ["Ga", 0.3333, 0.6667, 0.2158], ["Ga", 0.3333, 0.1667, 0.2158], ["Ga", 0.5, 0.5, 0.2158], ["Ga", 0.6667, 0.8333, 0.2158], ["Ga", 0.5, 0.0, 0.2158], ["Ga", 0.6667, 0.3333, 0.2158], ["Ga", 0.8333, 0.6667, 0.2158], ["Ga", 0.8333, 0.1667, 0.2158], ["N", 0.1667, 0.6667, 0.2291], ["N", 0.3333, 1.0, 0.2291], ["N", 0.1667, 0.1667, 0.2291], ["N", 0.3333, 0.5, 0.2291], ["N", 0.5, 0.8333, 0.2291], ["N", 0.5, 0.3333, 0.2291], ["N", 0.6667, 0.6667, 0.2291], ["N", 0.8333, 1.0, 0.2291], ["N", 0.6667, 0.1667, 0.2291], ["N", 0.8333, 0.5, 0.2291], ["N", 0.0, 0.8333, 0.2291], ["N", 1.0, 0.3333, 0.2291], ["H", 0.3333, 1.0, 0.2503], ["H", 0.1667, 0.1667, 0.2503], ["H", 0.3333, 0.5, 0.2503], ["H", 0.5, 0.8333, 0.2503], ["H", 0.6667, 0.6667, 0.2503], ["H", 0.6667, 0.1667, 0.2503], ["H", 0.8333, 0.5, 0.2503], ["H", 0.0, 0.8333, 0.2503], ["H", 1.0, 0.3333, 0.2503], ["O", 0.2651, 0.0338, 0.8548], ["Si", 0.6898, 0.0969, 0.65], ["Si", 0.5413, 0.2621, 0.6381], ["O", 0.6717, 0.7916, 0.6199], ["Si", 0.2292, 0.7486, 0.6948], ["Si", 0.8471, 0.4692, 0.9517], ["O", 0.6086, 0.1832, 0.6565], ["O", 0.2358, 0.0715, 0.8039], ["O", 0.6734, 0.4252, 0.8423], ["Al", 0.0976, 0.4883, 0.8974], ["Si", 0.0381, 0.9772, 0.7253], ["O", 0.069, 0.6268, 0.8163], ["O", 0.2405, 0.1109, 0.9516], ["O", 0.8313, 0.6719, 0.6183], ["O", 0.7437, 0.2553, 0.7518], ["O", 0.0838, 0.5192, 0.8637], ["O", 0.1751, 0.0203, 0.706], ["O", 0.6699, 0.3738, 0.6194], ["O", 0.5536, 0.541, 0.8714], ["Si", 0.6389, 0.5419, 0.9438], ["Si", 0.1358, 0.1735, 0.9469], ["O", 0.986, 0.3169, 0.9047], ["Si", 0.1297, 0.6514, 0.785], ["Si", 0.1809, 0.689, 0.6321], ["O", 0.4923, 0.0333, 0.9648], ["O", 0.9515, 0.8078, 0.73], ["O", 0.0566, 0.4183, 0.6698], ["O", 0.1176, 0.9315, 0.9052], ["Si", 0.7972, 0.1452, 0.7553], ["O", 0.4888, 0.5581, 0.761], ["Si", 0.6975, 0.9172, 0.8033], ["O", 0.0721, 0.5076, 0.7672], ["O", 0.1015, 0.0554, 0.7554], ["O", 0.7208, 0.8153, 0.8765], ["Si", 0.3962, 0.7478, 0.8138], ["O", 0.2993, 0.7369, 0.7872], ["Si", 0.7389, 0.3965, 0.7557], ["O", 0.4801, 0.6592, 0.9085], ["O", 0.8126, 0.1356, 0.9655], ["O", 0.6988, 0.6424, 0.9171], ["Si", 0.8258, 0.7996, 0.6328], ["O", 0.3363, 0.6926, 0.6239], ["O", 0.1386, 0.4154, 0.7191], ["O", 0.5669, 0.3101, 0.8867], ["Al", 0.519, 0.7665, 0.6386], ["O", 0.6749, 0.7726, 0.789], ["O", 0.3591, 0.2724, 0.7717], ["Si", 0.7714, 0.9778, 0.7039], ["O", 0.4974, 0.2114, 0.8136], ["O", 0.5971, 0.3735, 0.7421], ["O", 0.0752, 0.7413, 0.7681], ["O", 0.327, 0.0422, 0.7496], ["O", 0.9646, 0.2381, 0.7548], ["O", 0.4511, 0.1985, 0.7041], ["O", 0.3624, 0.0188, 0.9191], ["Si", 0.9935, 0.692, 0.7386], ["Si", 0.5132, 0.3638, 0.7139], ["O", 0.9881, 0.0418, 0.9619], ["Si", 0.3886, 0.7085, 0.9271], ["O", 0.4287, 0.6203, 0.8116], ["O", 0.3109, 0.7367, 0.8417], ["O", 0.4863, 0.8775, 0.9219], ["O", 0.9466, 0.9504, 0.6218], ["Al", 0.6625, 0.6761, 0.686], ["Si", 0.9595, 0.1619, 0.9016], ["O", 0.1685, 0.7276, 0.6634], ["O", 0.0036, 0.5309, 0.962], ["O", 0.2894, 0.417, 0.6715], ["Si", 0.5448, 0.6137, 0.792], ["O", 0.6633, 0.8135, 0.7034], ["O", 0.9826, 0.9052, 0.8587], ["O", 0.2256, 0.3969, 0.7669], ["O", 0.0564, 0.5281, 0.6206], ["Si", 0.1242, 0.9151, 0.871], ["O", 0.7603, 0.0603, 0.6758], ["Si", 0.3286, 0.0462, 0.7154], ["O", 0.0992, 0.6883, 0.7158], ["Si", 0.2531, 0.1054, 0.7705], ["Si", 0.8237, 0.0107, 0.9521], ["O", 0.4193, 0.475, 0.6183], ["Si", 0.5429, 0.3961, 0.8625], ["Si", 0.1953, 0.4707, 0.6883], ["O", 0.8257, 0.2006, 0.6275], ["O", 0.3715, 0.6832, 0.9601], ["Si", 0.1421, 0.6614, 0.8468], ["O", 0.4205, 0.1462, 0.6174], ["O", 0.8131, 0.4369, 0.9186], ["O", 0.8087, 0.7741, 0.6652], ["O", 0.7398, 0.3305, 0.9679], ["O", 0.7584, 0.0503, 0.783], ["O", 0.729, 0.0426, 0.7294], ["O", 0.1832, 0.3161, 0.9627], ["Si", 0.096, 0.3916, 0.7514], ["O", 0.1037, 0.1743, 0.9145], ["O", 0.7195, 0.8566, 0.9632], ["Si", 0.4231, 0.4585, 0.6515], ["O", 0.5719, 0.3766, 0.9364], ["O", 0.5212, 0.6312, 0.6604], ["O", 0.8613, 0.5366, 0.7413], ["O", 0.8038, 0.9471, 0.8286], ["O", 0.8336, 0.0361, 0.9194], ["O", 0.6128, 0.5062, 0.6969], ["Si", 0.6173, 0.38, 0.8111], ["Si", 0.6142, 0.672, 0.8927], ["O", 0.7915, 0.5864, 0.9612], ["O", 0.2329, 0.6247, 0.9138], ["O", 0.9225, 0.0961, 0.8711], ["O", 0.1082, 0.2986, 0.6199], ["O", 0.177, 0.8114, 0.6159], ["O", 0.3897, 0.2962, 0.8478], ["O", 0.3733, 0.3712, 0.7227], ["O", 0.934, 0.018, 0.7098], ["O", 0.5456, 0.8906, 0.8137], ["O", 0.7381, 0.4112, 0.7891], ["O", 0.4751, 0.344, 0.6556], ["Al", 0.0087, 0.352, 0.6371], ["O", 0.293, 0.6429, 0.693], ["Si", 0.4986, 0.0216, 0.932], ["Si", 0.3628, 0.4011, 0.7553], ["Si", 0.6445, 0.3154, 0.9149], ["O", 0.159, 0.8501, 0.9573], ["O", 0.5729, 0.9484, 0.636], ["O", 0.3389, 0.9127, 0.7023], ["Si", 0.2138, 0.9665, 0.9332], ["Si", 0.3447, 0.1504, 0.8301], ["O", 0.1121, 0.7663, 0.865], ["Si", 0.8547, 0.9369, 0.8593], ["O", 0.5682, 0.4931, 0.8045], ["O", 0.5308, 0.5512, 0.9637], ["O", 0.6284, 0.1636, 0.9193]]}, "definitions": "The barrier for holes is the channel's valence edge less the insulator's, and that for electrons is the insulator's conduction edge less the channel's. By our own rule, the glass's valence edge passes over one filled level for every 20 anions, which in oxides usually puts it 0.2 to 0.7 eV under the highest, and with nitrogen can put it further. Its conduction edge passes over up to as many empty levels that are spread over fewer than ten atoms.", "notes_on_the_results": {"known_limit": "Against 12 measured cases on GaN and SiC, ten of this method's conduction edges were within about 0.8 eV, as often high as low. MgO's was about 3 eV too low, and that of an oxide of Al and Ti 1.5 eV too high. So a change in the barrier for electrons between insulators was no better than predicting none. "}, "run_times": ["r²SCAN and HSE06 on the channel's crystal (4 atoms): 11 s on 16 vCPUs (Intel Xeon).", "melt, quench and vibrations of the glass with PET-MAD, 6 runs (118 atoms): 2,426 to 2,746 s each on 4 vCPUs (AMD EPYC).", "r²SCAN relaxation of the glass in the DFT code, 6 runs (118 atoms): 82 to 181 s each on 16 vCPUs (AMD EPYC, Intel Xeon).", "levels of the glass in the DFT code, once with HSE06 and twice with dielectric-dependent PBE0, 6 runs (118 atoms): 219 to 574 s each on 16 vCPUs (AMD EPYC, Intel Xeon).", "melt and quench of the insulator on the channel with PET-MAD, 10 runs (298 atoms): 605 to 1,744 s each on 16 vCPUs (AMD EPYC, Intel Xeon).", "r²SCAN relaxation of the stack in the DFT code, 10 runs (388 atoms): 229 to 1,072 s each on 16 vCPUs (AMD EPYC, Intel Xeon)."]}